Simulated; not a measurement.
{"formula": "LaTiAsO", "space_group": "P4/nmm", "property": "orbital make-up of the electronic states", "method": {"name": "r²SCAN, with Löwdin's projections of the states", "program": "our DFT code", "known_error": "In our tests on 61 crystals, our DFT code and VASP agreed within 0.05 eV on a centre and 1 point on a share nine times in ten, but another choice of orbitals often changes a share by 10 to 60% of itself, and typically moves a centre by 0.1 eV, or by 0.3 for an early metal's d and 0.7 for a metal's p."}, "notes": ["Our DFT code projects the states on free atoms' orbitals, made orthogonal by Löwdin's method, and our own script averages over energy, so counts and shares are approximate.", "A shell's centre is the mean energy of the middle 80% of its filled states, over all its element's atoms, and its marks are the means around their 10% and 90% points. Its count includes its share of the bonds, so a formally empty shell has one too.", "What a shell has below the lowest energy that is counted, as in the 2s bands of N, O and F, is left out, so its count can be short.", "Energies are from the Fermi level, and states are counted down to −12 eV, or −17 for As 4s. A shell may have gaps between its marks, so its centre is a mean and needn't be a level. Weight in a distant band can pull a mark far out, and the centre too.", "Densities of states are of both spins, and are converged to about 5%, except beside narrow peaks and in dips. Those at the Fermi level are averaged over about 0.1 eV, so beside a steep edge they take in its tail.", "The rest of the states lies in shells that aren't named, such as most elements' outer s, or in no orbital, as between the atoms. Most metals' empty p shells aren't projected on, so their neighbours' counts and shares take in part of that weight.", "The d shell of La is wide enough to take in part of the neighbours' states, so its weight in the filled states and at the Fermi level can be too high.", "The f shell of La is empty in the free atom, so its count is mixed in from other states, and its weight in the filled states and at the Fermi level depends much on the projection."], "values": {"filled_shells": {"La 5d": {"electrons_per_atom": 1.4, "centre_eV": -4.35, "lower_mark_eV": -6.3, "upper_mark_eV": -1.7}, "La 4f": {"electrons_per_atom": 0.2, "centre_eV": -3.71, "lower_mark_eV": -4.9, "upper_mark_eV": -1.7}, "Ti 3d": {"electrons_per_atom": 2.9, "centre_eV": -1.63, "lower_mark_eV": -4.8, "upper_mark_eV": -0.2}, "As 4s": {"electrons_per_atom": 1.6, "centre_eV": -11.26, "lower_mark_eV": -11.7, "upper_mark_eV": -10.0}, "As 4p": {"electrons_per_atom": 3.9, "centre_eV": -3.18, "lower_mark_eV": -4.5, "upper_mark_eV": -2.3}, "O 2p": {"electrons_per_atom": 4.7, "centre_eV": -4.34, "lower_mark_eV": -5.1, "upper_mark_eV": -3.3}}, "states_at_the_fermi_level_per_eV_per_atom": 0.54, "mean_states_per_eV_per_atom_in_ranges_from_the_fermi_level": {"−1.5 to 0 eV": 0.33, "−0.3 to 0 eV": 0.5, "0 to 0.3 eV": 0.55, "0 to 1.5 eV": 0.47}, "shares_at_the_fermi_level_percent": {"Ti 3d": 74, "La 5d": 9, "As 4p": 8, "La 4f": 2, "O 2p": 2, "the rest": 5}, "states_at_the_fermi_level_per_eV_per_atom_of_its_element": {"La 5d": 0.18, "La 4f": 0.051, "Ti 3d": 1.6, "As 4s": 0.005, "As 4p": 0.17, "O 2p": 0.035}}, "structure": {"origin_choice": 2, "cell": {"a": 4.141, "c": 9.151}, "sites": [["La", "2c", 0.25, 0.25, 0.3702], ["Ti", "2a", 0.75, 0.25, 0], ["As", "2c", 0.25, 0.25, 0.8342], ["O", "2b", 0.75, 0.25, 0.5]], "relaxed_in": "r²SCAN", "starting_structure": "a calculated one from the Open Quantum Materials Database"}, "ground_state": {"method": "r²SCAN", "program": "our DFT code", "energy_above_hull_meV_per_atom": 68, "magnetic_order": "none"}, "notes_on_the_results": {"notes": ["Within 1.5 eV of the Fermi level the density of states, per eV and atom and averaged over about 0.1 eV, is highest (0.96) at the upper end of that range. Unaveraged, it is under 0.002, as in a gap or a very light band, from about −2.02 to −1.17 eV."]}, "run_times": {"this_property": ["Our DFT code, r²SCAN single point with density of states (8 atoms, 324 k-points, 1,792-point k-mesh for the density of states): 9 s on 16 vCPUs (AMD EPYC)."]}}